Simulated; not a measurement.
{"formula": "BaAl2Sn2", "space_group": "P4/nmm", "property": "band gap", "method": {"name": "HSE06, without phonons or spin–orbit coupling", "program": "dft", "known_error": "In our tests HSE06 closed several narrow gaps, of up to 0.3 eV, and an optical one of 0.75 eV. A zero can also be false where the real crystal has a lower symmetry."}, "caution": "The crystal's structure or ground state is in some doubt; see the notes after the results.", "structure": {"origin_choice": 2, "cell": {"a": 5.107, "c": 10.586}, "sites": [["Ba", "2c", 0.25, 0.25, 0.2501], ["Al", "2a", 0.75, 0.25, 0], ["Al", "2c", 0.25, 0.25, 0.6173], ["Sn", "2b", 0.75, 0.25, 0.5], ["Sn", "2c", 0.25, 0.25, 0.8782]], "relaxed_in": "r²SCAN", "starting_structure": "a calculated one from the Alexandria database"}, "values": {"band_gap_eV": 0.0, "band_gap_with_spin_orbit_eV": null}, "ground_state": {"method": "r²SCAN", "program": "dft", "energy_above_hull_meV_per_atom": 77, "band_gap_eV": 0.0, "band_gap_with_spin_orbit_eV": 0.0, "magnetic_order": "none"}, "notes_on_the_results": {"notes": ["HSE06 with spin–orbit coupling wasn't run, since so plain a metal would have no gap with it either.", "The remaining notes are on the crystal's structure and ground state.", "Another structure of this formula, one built by analogy with a form of BaAl₂Ge₂, in space group Pnma, lies 43 meV per atom below the crystal."]}, "run_times": {"this_property": ["HSE06 single point with band energies (10 atoms, 64 k-points, bands at 7 k-points): 24 s on 16 vCPUs (AMD EPYC)."]}}